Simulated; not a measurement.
{"formula": "SrAm3V4O16", "space_group": "P-4m2", "property": "Bader charges", "method": {"name": "r²SCAN, with Bader's analysis of the density", "program": "our DFT code", "known_error": "In our tests on over 100 crystals, our DFT code's and VASP's mean charges of an element differed by 0.01 e in the median, and by about 0.3 e at most, in perchlorates, where our DFT code's match a calculation with all the electrons."}, "notes": ["Sites are numbered by element in the order of the structure's list, and are given only where an element's atoms differ by 0.05 e or more.", "A Bader charge is not an oxidation state: in a salt it's usually smaller, and in an alloy it also counts how the atoms share the space.", "Our own script averages the atoms' charges, and gives any maximum of the density on a bond between two like atoms of a non-metal or metalloid to those atoms.", "Electrons between the atoms, as in an electride, count as an atom's unless the density has a maximum there.", "The values leave out spin–orbit coupling.", "The remaining notes are on the crystal's structure and ground state.", "Nearly all the compounds of Am from which the hull is built are copies of like elements' compounds, so a missing competing phase is likelier than usual.", "A partly filled 5f shell has several states in r²SCAN, and a calculation can end in one that is up to 0.1 eV per atom above the lowest, with another gap and another ranking of the magnetic orders. In our tests against measurement, r²SCAN bound trivalent americium too weakly, by about 0.8 eV for each Am atom, and tetravalent by 0.4. So it can make americium divalent where it really isn't.", "r²SCAN puts the filled 5f levels of americium too high and the empty ones too low, which can close a gap, and then makes its magnetic order unreliable.", "Without a U, r²SCAN can turn an insulating oxide or halide with moments into a metal.", "r²SCAN can give a metal moments that are too large, or that the real one lacks, and can choose the wrong order."], "caution": "The crystal's structure or ground state is in some doubt; see the notes after the results.", "values": {"mean_charges_e": {"Sr": 1.65, "Am": 2.35, "V": 2.26, "O": -1.11}, "charges_of_unlike_sites_e": {"O1": -1.12, "O2": -1.07, "O3": -1.14, "O4": -1.1}, "mean_basin_volumes_Å3": {"Sr": 15.0, "Am": 16.3, "V": 7.5, "O": 15.4}}, "structure": {"cell": {"a": 7.281, "c": 6.43}, "sites": [["Sr", "1a", 0, 0, 0], ["Am", "1c", 0.5, 0.5, 0.5], ["Am", "2g", 0, 0.5, 0.2488], ["V", "1b", 0.5, 0.5, 0], ["V", "1d", 0, 0, 0.5], ["V", "2g", 0, 0.5, 0.7462], ["O", "4j", 0.1883, 0, 0.6601], ["O", "4j", 0.3261, 0, 0.082], ["O", "4k", 0.1847, 0.5, 0.5743], ["O", "4k", 0.3186, 0.5, 0.1695]], "relaxed_in": "r²SCAN", "starting_structure": "a guess, made by putting other elements into another crystal's structure, with its cell estimated from like compounds, by learned potentials and a fit to DFT's volumes"}, "ground_state": {"method": "r²SCAN", "program": "our DFT code", "energy_above_hull_meV_per_atom": 0, "magnetic_order": "ferrimagnetic", "kind_of_order_is_decided_in_this_method": false}, "notes_on_the_results": {"notes": ["The remaining notes are on the crystal's structure and ground state.", "The ground state's moments on americium are the spins alone, without the orbital moments that spin–orbit coupling brings. The real moments on americium, and their order, may be quite different, or they may vanish.", "The magnetic order is undecided, since the lowest states are too close to rank with confidence.", "In its magnetic order, a distortion strains the crystal by up to 0.3% and shifts atoms by up to 0.08 Å, which is averaged out in the structure that is given."]}, "run_times": {"this_property": ["Our DFT code, r²SCAN single point with Bader charges (24 atoms, 250 k-points, spin-polarised): 2.8 min on 16 vCPUs (Intel Xeon)."]}}